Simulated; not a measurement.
{"formula": "ZnCrVO4", "space_group": "Imma", "property": "band gap and magnetic moments under pressure", "method": {"name": "r²SCAN+U (U = 1 eV on Cr and 1 eV on V), from cells of slightly less and more volume with the shape and atoms relaxed, at 0 K", "program": "dft", "known_error": "In our tests of r²SCAN on nine mostly stiff crystals without moments, the gap's dE/d ln V was on average 1.0 eV from the measured one and its dE/dP 7 meV per GPa, though a soft crystal's error per GPa can be many times that, and those tests say nothing of a magnet's slopes."}, "notes": ["The remaining notes are on the crystal's structure and ground state.", "In our tests on oxides, the gap in r²SCAN with a U missed measured ones by 0.5 eV on average, and was about as often too wide as too narrow.", "r²SCAN+U can choose the wrong magnetic order, or give one to a crystal that really has none."], "caution": "Some of these results are doubtful; see the notes after them.", "values": {"gap_slope_with_pressure_meV_per_GPa": -9.3, "gap_slope_with_log_volume_eV": 1.81, "least_direct_gap_slope_with_log_volume_eV": 1.24, "log_moment_slope_with_log_volume": 0.23, "hydrostatic_bulk_modulus_GPa": 194}, "structure": {"cell": {"a": 5.93, "b": 5.894, "c": 8.392}, "sites": [["Zn", "4e", 0, 0.25, 0.6239], ["Cr", "4c", 0.25, 0.25, 0.25], ["V", "4a", 0, 0, 0], ["O", "8h", 0, 0.0234, 0.2421], ["O", "8i", 0.2299, 0.25, 0.0118]], "relaxed_in": "r²SCAN+U (U = 1 eV on Cr and 1 eV on V)", "starting_structure": "a calculated one from the Alexandria database"}, "ground_state": {"method": "r²SCAN+U", "program": "dft", "energy_above_hull_meV_per_atom": 5, "band_gap_eV": 1.1, "magnetic_order": "ferrimagnetic"}, "notes_on_the_results": {"notes": ["With 2% less and more volume (steps of 0.02 in ln V), and the shape and atoms relaxed, in the same magnetic order, the pressure changes by +4.05 and −3.71 GPa, which is a bulk modulus of 194 GPa. Each 1% of volume changes a by 0.31%, b by 0.34% and c by 0.35%.", "The r²SCAN+U gap changes by −37 meV when squeezed and by +36 meV when stretched, so dE/d ln V is 1.81 eV and dE/dP is −9.3 meV per GPa.", "The least direct gap changes by −25 meV when squeezed and by +24 meV when stretched, so its dE/d ln V is 1.24 eV and its dE/dP is −6.4 meV per GPa.", "The integral of the spin density's size, which is 0.72 μB per atom, changes by −0.46% when squeezed and by +0.45% when stretched, so d ln m/d ln V is 0.23. The net moment doesn't change.", "Its elastic constants didn't settle whether the structure is mechanically stable, and these results are for it with its symmetry kept."]}, "run_times": {"this_property": ["r²SCAN+U relaxation in a fixed cell, 7 runs (14 atoms, 294 k-points, spin-polarised): from 26 s (1 step) to 67 s (4 steps) on 16 vCPUs (AMD EPYC), summing to 5.1 min.", "r²SCAN+U single point with band energies, 3 runs (14 atoms, 294 k-points, bands at 76 k-points, spin-polarised): 18 to 27 s each on 16 vCPUs (AMD EPYC), summing to 67 s.", "Together these used 99 vCPU-minutes."]}}